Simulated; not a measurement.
{"formula": "ScZr2Rh", "space_group": "I4/mmm", "property": "optical response and colour of a metal", "method": {"name": "r²SCAN", "program": "dft", "known_error": "In our tests on 21 metals, its reflectance near 633 nm missed the measured one by 4 percentage points in the median, but by 19 to 28 in copper, TiN and AuAl₂, and in an earlier test by 38 in VN."}, "notes": ["The spectrum is that of independent particles, without local fields or spin–orbit coupling. The free electrons' damping isn't calculated, but taken as 0.1 eV. The transitions between bands are smeared by 0.1 eV, and their lifetimes, which would smooth peaks and dips, are left out.", "A reflectance is a flat surface's at normal incidence, and the colour is that of its mirror reflection in daylight. They and ε are means over polarisations. The film is free-standing and has that mean ε, and the sunlight is AM1.5G. The sphere is far smaller than the wavelength, and a value for a range is a mean over photon energy.", "The lowest plasmon is taken as the first energy at which ε₁ rises through zero with an ε₂ under 2, or under 5 if that zero is sharp. The strongest peak of energy loss can lie far higher. Over 8 eV ε₁ often grazes zero, so the plasmon can be many eV wide, and another zero could have counted. Its energy hasn't been tested against measurement."], "structure": {"cell": {"a": 4.655, "c": 14.889}, "sites": [["Sc", "4e", 0, 0, 0.146], ["Zr", "4c", 0, 0.5, 0], ["Zr", "4e", 0, 0, 0.3591], ["Rh", "4d", 0, 0.5, 0.25]], "relaxed_in": "r²SCAN", "starting_structure": "a calculated one from the Alexandria database"}, "values": {"unscreened_plasma_energy_of_free_electrons_eV": 3.84, "least_unscreened_plasma_energy_over_polarisations_eV": 2.86, "polarisation_of_plasmon_and_onset": "across c", "lowest_plasmon_eV": 14.16, "interband_onset_eV": null, "reflectance_percent": {"450 nm": 50, "550 nm": 55, "633 nm": 59, "650 nm": 59}, "permittivity_at_633_nm": {"ε1": -4.6, "ε2": 20}, "interband_ε2": {"0.5 eV": 83, "0.75 eV": 49, "1 eV": 40, "1.25 eV": 28, "1.5 eV": 24, "2 eV": 19, "3 eV": 12, "5 eV": 10}, "plasmonic_quality_−ε1/ε2_at_633_nm": 0.23, "colour_CIELAB": {"L*": 79, "a*": 0, "b*": 5, "C*": 5}, "sunlight_absorbed_by_an_opaque_piece_percent": 39, "daylight_through_a_10_nm_film_percent": 24, "width_of_hyperbolic_range_eV": 0.0, "absorption_of_a_small_sphere_in_water_um2_per_um3": {"400 to 700 nm": 17, "700 to 1350 nm": 5.0}, "mean_interband_ε2_from_800_to_2500_nm": 41}, "ground_state": {"method": "r²SCAN", "program": "dft", "energy_above_hull_meV_per_atom": 96, "magnetic_order": "none"}, "notes_on_the_results": {"notes": ["The free electrons' plasma energy is 3.84 eV (4.2 across c and 2.9 along c). The plasmon is given for light polarised across c, where the crystal conducts best. That polarisation's ε₁ first rises through zero at 3.03 eV, but with an ε₂ of 11 that is too damped to count as a plasmon. The lowest zero that is sharp, or has little loss, is the plasmon at 14.16 eV.", "For light polarised across c, the ε₂ of the transitions between bands is already over 1 at 0.3 eV, the lowest energy that is looked at, so no onset is given. A clear window, in which it stays under 1 just above the plasmon, is looked for only where the plasmon lies under 5 eV.", "At 633 nm, depending on the polarisation, it reflects 60% across c and 55% along c, a contrast of 6 points by the unrounded values.", "The absorption of a small sphere of it in water has no strong, clear peak between 0.5 and 5 eV, but rises to 51 μm² per μm³ by 5 eV. The sphere's plasmon needs ε₁ near −3.5 and a small ε₂.", "From 3.04 eV to 3.65 eV, ε₁ is negative for one polarisation and positive for another, and that is the widest of several such stretches. But to count as hyperbolic it has to be larger in size than ε₂ in both, and no such range is 0.05 eV wide. Within that stretch it comes nearest at 3.30 eV, where ε is 1.2 + 13i across c and −1.3 + 13i along c."]}, "run_times": {"this_property": ["r²SCAN single point with independent-particle optics (8 atoms, 400 k-points, 200-point k-mesh for the optics, 141 bands, k·p interpolation between the k-points): 74 s on 4 vCPUs (Intel Xeon)."]}}